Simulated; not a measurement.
{"formula": "Ba4Ga4SnSe12", "space_group": "P-42_1c", "property": "relaxed structure and ground state", "method": {"name": "r²SCAN", "program": "VASP 6.6.1", "in_general": "The crystal is relaxed with density functional theory in VASP, a plane-wave PAW code, using r²SCAN, a meta-GGA functional, with spin. DFT starts from a learned potential's guess (PET-MAD or PET-OMat) where that lies near the starting structure, and from the starting structure too where the guess goes far. A few collinear magnetic orders are tried wherever a moment survives, and the relaxation keeps the starting symmetry unless such an order lowers it. All this is at 0 K, for perfectly ordered crystals, without zero-point energy, spin–orbit coupling, a Hubbard U or long-range dispersion forces. VASP gives the energies, forces and stresses, and our own optimiser moves the atoms and the cell, with the stress corrected for the finite cutoff."}, "structure": {"cell": {"a": 13.782, "c": 6.539}, "sites": [["Ba", "8e", 0.02, 0.3064, 0.4555], ["Ga", "8e", 0.1428, 0.7552, 0.9523], ["Sn", "2a", 0, 0, 0], ["Se", "8e", 0.0142, 0.6421, 0.9576], ["Se", "8e", 0.0934, 0.8945, 0.7486], ["Se", "8e", 0.1959, 0.7921, 0.2956]], "relaxed_in": "r²SCAN", "starting_structure": "a measured one from the Crystallography Open Database", "before_relaxation": {"space_group": "P-42_1c", "cell": {"a": 13.607, "c": 6.509}, "sites": [["Ba", "8e", 0.0213, 0.3015, 0.4539], ["Ga", "8e", 0.1412, 0.7594, 0.9468], ["Sn", "2a", 0, 0, 0], ["Se", "8e", 0.0125, 0.6402, 0.9571], ["Se", "8e", 0.0877, 0.899, 0.7508], ["Se", "8e", 0.1962, 0.793, 0.2931]]}}, "values": {"volume_Å3_per_atom": 29.58, "density_g_per_cm3": 5.07, "formation_energy_eV_per_atom": -1.39, "cohesive_energy_eV_per_atom": 3.92, "band_gap_eV": 1.9, "least_direct_gap_eV": 1.9, "magnetic_order": "none"}, "measured": ["Measured at 153 K: a = 13.607 Å and c = 6.509 Å (Yin et al., Dalton Transactions, 2014; COD 7033349). The relaxed volume is 3.1% larger. In the measured cell, the relaxed fractional coordinates put every atom within 0.10 Å of its measured place. One Sn atom's 4 nearest Se in the measured crystal lie at a mean of 2.44 Å, and in the relaxed one the same atoms lie at a mean of 2.54 Å. Either the calculation or the measurement may be at fault, since published coordinates are often much less sure than the cell."], "notes_on_the_results": {"notes": ["Relaxed Ba₄Ga₄SnSe₁₂: space group P-42_1c, 42 atoms in the primitive cell, 29.58 Å³ per atom, 5.07 g/cm³", "Neighbours: Ba has 8 Se at 3.32 to 3.71 Å [1 more Se at 4.25 Å]. Ga has 4 Se at 2.36 to 2.44 Å [GaSe₄ tetrahedron, angles 102 to 115°]. Sn has 4 Se at 2.54 Å [SnSe₄ tetrahedron, angles 100 to 115°]. Se1 has 1 Ga at 2.36 Å and 4 Ba at 3.32 to 3.39 Å. Se2 has 1 Ga at 2.43 Å, 1 Sn at 2.54 Å (Ga–Se–Sn 104°) and 2 Ba at 3.43 and 3.71 Å. Se3 has 2 Ga at 2.42 and 2.44 Å (108° apart) and 2 Ba at 3.42 and 3.43 Å. The shortest Ba–Ga distance is 3.86 Å, Ga–Sn 3.92 Å and Ga–Ga 3.94 Å.", "Formation energy: −1.390 eV per atom, from bcc Ba (space group Im-3m), α-Ga (space group Cmce), grey Sn (space group Fd-3m) and trigonal Se (space group P3_121).", "Magnetism: no moments survive from a start with parallel spins.", "Band gap (r²SCAN): 1.90 eV, direct, at Γ. The valence bands are as high at a point near k = (0.17, 0.17, 0.14), to within 0.01 eV. Here k is in the reciprocal axes of the conventional cell."]}, "run_times": {"this_calculation": ["The learned potential PET-MAD, first guess at the structure, which DFT may not use (42 atoms): 18 s on 4 vCPUs (AMD EPYC).", "VASP, r²SCAN single point (42 atoms, 4 k-points, spin-polarised, light settings): 4.7 h on 4 vCPUs (Intel Xeon).", "VASP, r²SCAN single point (42 atoms, 24 k-points): 34 min on 16 vCPUs (AMD EPYC).", "The learned potential PET-OMat, finite-difference Hessian to precondition DFT's relaxation (42 atoms): 11 s on 4 vCPUs (Intel Xeon).", "VASP, r²SCAN relaxation (42 atoms, 4 k-points, 3 steps): 37 min on 16 vCPUs (AMD EPYC).", "VASP, r²SCAN single point with band energies (42 atoms, 8 k-points, bands at 61 k-points): 5.4 h on 16 vCPUs (Intel Xeon).", "Together these used 124 vCPU-hours."]}}